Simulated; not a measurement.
{"formula": "CsGeBr3", "space_group": "R3m", "property": "relaxed structure and ground state", "method": {"name": "PBE+D3", "program": "dft", "in_general": "The crystal is relaxed with density functional theory in a plane-wave PAW code, using PBE+D3, with spin. That is PBE, a GGA functional, with the D3(BJ) correction for dispersion forces. DFT starts from a learned potential's guess (PET-MAD or PET-OMat) where that lies near the starting structure, and from the starting structure too where the guess goes far. A few collinear magnetic orders are tried wherever a moment survives, and the relaxation keeps the starting symmetry unless such an order lowers it. All this is at 0 K, for perfectly ordered crystals, without zero-point energy, spin–orbit coupling or a Hubbard U."}, "structure": {"cell": {"a": 7.85, "c": 9.816}, "sites": [["Cs", "3a", 0, 0, 0], ["Ge", "3a", 0, 0, 0.4805], ["Br", "9b", 0.1627, 0.8373, 0.3418]], "relaxed_in": "PBE+D3", "starting_structure": "a calculated one from the Materials Project", "before_relaxation": {"space_group": "R3m", "cell": {"a": 7.939, "c": 10.005}, "sites": [["Cs", "3a", 0, 0, 0], ["Ge", "3a", 0, 0, 0.4758], ["Br", "9b", 0.1589, 0.8411, 0.3452]]}}, "values": {"volume_Å3_per_atom": 34.92, "density_g_per_cm3": 4.23, "formation_energy_eV_per_atom": -1.156, "band_gap_eV": 0.88, "least_direct_gap_eV": 0.88, "magnetic_order": "none"}, "notes_on_the_results": {"notes": ["Relaxed CsGeBr₃: space group R3m, 5 atoms in the primitive cell, 34.92 Å³ per atom, 4.23 g/cm³", "Neighbours: Cs has 12 Br (6 at 3.93, 3 at 3.94 and 3 at 4.02 Å) [CsBr₁₂ cuboctahedron]. Ge has 6 Br (3 at 2.60 and 3 at 3.01 Å). Br has 2 Ge at 2.60 and 3.01 Å (172° apart) and 4 Cs (2 at 3.93, 1 at 3.94 and 1 at 4.02 Å).", "Formation energy: −1.156 eV per atom, from bcc Cs (space group Im-3m), Ge (space group Fd-3m) and solid Br₂ (space group Cmce).", "Magnetism: no moments survive from a start with parallel spins.", "Band gap (PBE+D3): 0.88 eV, direct, at the zone-boundary point k = (0, 0, 1.5). Here k is in the reciprocal axes of the conventional cell."]}, "run_times": {"this_calculation": ["PBE+D3 single point (5 atoms, 54 k-points, spin-polarised): 5 s on 4 vCPUs (AMD EPYC).", "PBE+D3 relaxation, 3 runs (5 atoms): from 6 s (54 k-points, 7 steps) to 11 s (256 k-points, 6 steps) on 4 vCPUs (AMD EPYC), summing to 23 s.", "PBE+D3 single point with band energies, 2 runs (5 atoms, 128 k-points): 5 s (bands at 3 k-points) and 9 s (bands at 100 k-points) on 4 vCPUs (AMD EPYC).", "s-dftd3, D3 dispersion energies at several volumes (5 atoms): 1 s on 4 vCPUs (AMD EPYC).", "Together these used 2.9 vCPU-minutes."]}}